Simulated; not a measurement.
{"formula": "Rb2NaAcBr6", "space_group": "P2_1/c", "property": "electric field gradients and quadrupole couplings", "method": {"name": "r²SCAN+rVV10", "program": "dft", "known_error": "In our tests on 74 crystals, 83 quadrupole couplings of various elements lay typically 10% from the measured ones, and within 25% four times in five, though small ones can be far off."}, "notes": ["The gradients are for atoms at rest. Vzz is the tensor's principal value of largest size. A coupling is the size of eQVzz/h, for the isotope's tabulated quadrupole moment Q (Stone, IAEA, INDC(NDS)-0833, 2021). A site's number counts its element's sites in the structure's order.", "We haven't compared a gradient at Ac with measurement, so the known error doesn't cover it.", "The values leave out spin–orbit coupling.", "The remaining notes are on the crystal's structure and ground state.", "The gap of a halide in r²SCAN+rVV10 is typically 25 to 35% too narrow, by our tests.", "With spin–orbit coupling a gap in r²SCAN+rVV10 is usually too narrow, so it needn't be nearer the real one than the gap without."], "values": {"sites": {"Rb": {"Vzz_1e21_V_per_m2": -1.56, "asymmetry": 0.25, "isotope": "87Rb", "quadrupole_coupling_size_MHz": 5.04, "highest_NQR_line_MHz": 2.55}, "Na": {"Vzz_1e21_V_per_m2": 0.176, "asymmetry": 0.77, "isotope": "23Na", "quadrupole_coupling_size_MHz": 0.442, "highest_NQR_line_MHz": 0.242}, "Ac": {"Vzz_1e21_V_per_m2": 2.92, "asymmetry": 0.47}, "Br1": {"Vzz_1e21_V_per_m2": 4.78, "asymmetry": 0.42, "Vzz_axis": "at 20° to its shortest bond (to Na)", "isotope": "79Br", "quadrupole_coupling_size_MHz": 35.7, "highest_NQR_line_MHz": 18.4}, "Br2": {"Vzz_1e21_V_per_m2": 5.62, "asymmetry": 0.48, "Vzz_axis": "towards a neighbouring Ac", "isotope": "79Br", "quadrupole_coupling_size_MHz": 42.0, "highest_NQR_line_MHz": 21.8}, "Br3": {"Vzz_1e21_V_per_m2": 4.91, "asymmetry": 0.63, "Vzz_axis": "at 21° to its shortest bond (to Na)", "isotope": "79Br", "quadrupole_coupling_size_MHz": 36.7, "highest_NQR_line_MHz": 19.5}}}, "structure": {"cell": {"a": 7.747, "b": 8.348, "c": 13.562, "beta": 123.51}, "sites": [["Rb", "4e", 0.2168, 0.0826, 0.7479], ["Na", "2a", 0, 0, 0], ["Ac", "2d", 0.5, 0, 0.5], ["Br", "4e", 0.1289, 0.1952, 0.4472], ["Br", "4e", 0.2581, 0.6923, 0.4478], ["Br", "4e", 0.3505, 0.0275, 0.2432]], "relaxed_in": "r²SCAN+rVV10", "starting_structure": "a calculated one from the Alexandria database"}, "ground_state": {"method": "r²SCAN+rVV10", "program": "dft", "energy_above_hull_meV_per_atom": 55, "magnetic_order": "none"}, "notes_on_the_results": {"notes": ["By Löwdin's projections, Br1's p orbital along the axis of Vzz holds 1.80 electrons, and the two across it 1.87 each on average; Br2's p orbital along the axis of Vzz holds 1.80 electrons, and the two across it 1.88 each on average; Br3's p orbital along the axis of Vzz holds 1.80 electrons, and the two across it 1.87 each on average. These counts move charge from anions to cations, so they compare only between sites with like neighbours, and to about 0.03 electron. In our tests an imbalance of under 0.2 electron followed the gradient poorly."]}, "run_times": {"this_property": ["r²SCAN+rVV10 single point with electric field gradients (20 atoms, 60 k-points): 29 s on 16 vCPUs (Intel Xeon).", "r²SCAN+rVV10 single point (20 atoms, 60 k-points): 37 s on 16 vCPUs (Intel Xeon).", "Together these used 18 vCPU-minutes."]}}